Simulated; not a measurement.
{"material": "Ta(110) on ZnGa₂O₄(001) (spinel structure)", "family": "metal films on ceramics with which they would react", "design": {"metal": "Ta(110)", "substrate": "ZnGa2O4(001)"}, "interface": "Ta(110) on ZnGa₂O₄(001) (spinel structure)", "metal_structure": "bcc", "model": "A clean film on a clean face, at 0 K. It is strained to a common cell with at least six of its atoms to a layer, and never to a smaller one or a multiple of that, even where the two lattices match, so it usually meets the face at many different sites. The work of adhesion is the work to part them, or twice the metal's surface energy if that is less. The contact angle follows from it by the Young–Dupré equation.", "method": "r²SCAN+rVV10 with PAW at 450 eV, in the DFT code. The learned potential PET-MAD searched for the face's reconstruction and the film's placing, and DFT relaxed the lowest that it found, with the ceramic's lower half held and the film's outer layers rigid. There is no dipole correction. Each material's crystal and surface energy, and an insulator's band edges, were calculated once beforehand, and aren't among this design's timed runs.", "check_against_measurements": {"summary": "This method failed its check. On 45 pairs that would react, changes in the work of adhesion were 1.3 J/m² from those of liquid drops, mostly read at second hand, where 0.45 was allowed and predicting none gives 0.94. Under half of the large changes had the right sign. The drops' works were divided by 0.78, for temperature. A real drop lies on the products of its reaction, while this film lies on the unreacted crystal. The angle was not scored, and the height and any barrier are unchecked.", "properties": {}}, "warnings": ["This face is polar, so half of its outermost plane was moved to the slab's other side. A real one may be compensated otherwise.", "A barrier below about 1 eV may be no barrier at all, since r²SCAN's Fermi level stops near its own conduction edge, which lies up to 0.8 eV below HSE06's."], "work_of_adhesion_J_per_m2": 2.12, "work_to_part_J_per_m2": 2.12, "work_to_part_before_sides_relax_J_per_m2": 4.97, "work_to_part_by_PET_MAD_J_per_m2": 1.76, "given_back_as_sides_relax_J_per_m2": {"film": 0.22, "ceramic": 2.63}, "contact_angle_degrees": 105, "metal_surface_energy_J_per_m2": 2.86, "ceramic_surface_energy_mean_of_both_faces_J_per_m2": 1.59, "first_layer_above_highest_ceramic_atom_angstrom": 1.24, "first_layer_to_nearest_ceramic_atom": {"Ta–Zn": {"least_angstrom": 2.61, "mean_angstrom": 3.57, "film_atoms": 9, "film_atoms_near_the_least": 4, "near_means_within_angstrom": 0.35}, "Ta–O": {"least_angstrom": 1.99, "mean_angstrom": 2.38, "film_atoms": 9, "film_atoms_near_the_least": 7, "near_means_within_angstrom": 0.35}, "Ta–Ga": {"least_angstrom": 2.65, "mean_angstrom": 2.87, "film_atoms": 9, "film_atoms_near_the_least": 7, "near_means_within_angstrom": 0.35}}, "in_the_top_angstrom_of_a_cell_of_the_bare_face": "1 Zn, 8 O and 4 Ga", "area_angstrom2": 69.0, "film_principal_strains": [0.0291, -0.0298], "angle_as_laid_between_film_shortest_in_plane_bond_and_face_shortest_repeat_degrees": 0.0, "k_mesh": [3, 3, 1], "electron_barrier_with_HSE06_edges_eV": 0.59, "ceramic_HSE06_gap_on_its_mesh_eV": 4.47, "barrier_range_over_the_middle_atoms_eV": 0.81, "barrier_definition": "The bulk's HSE06 conduction edge, lined up on the electrostatic potential at the slab's middle atoms, less the slab's r²SCAN+rVV10 Fermi level. The range is the span of those atoms' line-ups. That span is between single sites of a thin, relaxed slab, and isn't the mean's error. In 173 test designs the innermost atoms alone moved the mean by at most about 0.25 eV.", "bulk_HSE06_and_r2SCAN_edges_seconds_on_16_CPUs": 36, "structure_relaxed_by_PET_MAD": {"cell_angstrom": [[5.874, 5.874, 0.0], [-5.874, 5.874, 0.0], [0.0, 0.0, 27.097]], "elements": ["Zn", "O", "O", "O", "O", "Ga", "Ga", "Ga", "Ga", "O", "O", "O", "O", "Zn", "Zn", "O", "O", "O", "O", "Ga", "Ga", "Ga", "Ga", "O", "O", "O", "O", "Zn", "Zn", "O", "O", "O", "O", "Ga", "Ga", "Ga", "Ga", "O", "O", "O", "O", "Zn", "Zn", "O", "O", "O", "O", "Ga", "Ga", "Ga", "Ga", "O", "O", "O", "O", "Zn", "Ta", "Ta", "Ta", "Ta", "Ta", "Ta", "Ta", "Ta", "Ta", "Ta", "Ta", "Ta", "Ta", "Ta", "Ta", "Ta", "Ta", "Ta", "Ta", "Ta", "Ta", "Ta", "Ta", "Ta", "Ta", "Ta", "Ta", "Ta", "Ta", "Ta", "Ta", "Ta", "Ta", "Ta", "Ta", "Ta"], "positions_angstrom": [[2.903, 7.26, 5.5], [-0.075, 11.529, 5.812], [0.06, 5.662, 5.837], [0.049, 8.982, 5.816], [-0.064, 3.116, 5.792], [-1.425, 10.181, 5.978], [-1.386, 4.456, 6.042], [1.412, 4.307, 5.982], [1.374, 10.328, 6.044], [2.925, 5.505, 5.52], [-2.939, 5.584, 6.001], [2.936, 3.104, 6.032], [-2.947, 3.091, 5.965], [-0.017, 7.323, 6.826], [-0.024, 1.449, 6.78], [1.624, 4.416, 7.949], [-4.261, 4.379, 7.982], [4.241, 4.427, 7.955], [-1.622, 4.367, 7.987], [-2.932, 8.774, 7.93], [2.927, 8.798, 8.084], [-2.933, 5.865, 7.937], [2.926, 5.813, 8.22], [-1.61, 7.318, 8.068], [4.234, 7.297, 8.084], [-4.289, 7.318, 7.998], [1.628, 7.296, 8.074], [-0.0, 10.279, 9.057], [-0.0, 4.405, 9.057], [-2.902, 8.72, 9.868], [2.942, 8.591, 10.027], [-2.99, 6.005, 9.941], [2.894, 5.938, 10.156], [1.423, 1.481, 9.958], [1.448, 7.29, 10.113], [-1.507, 7.384, 10.079], [4.374, 7.279, 10.094], [0.087, 8.728, 10.348], [-0.098, 2.748, 10.122], [-0.021, 6.071, 10.236], [-0.08, 0.095, 10.399], [2.831, 4.141, 11.271], [-2.436, 4.399, 10.881], [-1.757, 7.176, 12.04], [-1.445, 1.597, 12.265], [1.608, 2.049, 11.822], [1.372, 7.245, 12.25], [-0.232, 6.187, 12.327], [5.458, 5.769, 12.406], [0.62, 9.07, 12.226], [0.013, 2.846, 12.161], [1.574, 4.346, 13.26], [2.297, 10.007, 12.417], [-1.888, 10.459, 12.748], [-0.868, 4.441, 12.172], [-3.529, 6.416, 12.74], [-1.47, 13.698, 14.389], [-2.892, 11.144, 14.48], [1.797, 14.439, 14.604], [-3.284, 15.823, 14.38], [-4.718, 13.255, 14.47], [-0.157, 16.311, 14.528], [0.615, 11.863, 14.855], [-6.669, 15.272, 14.466], [-1.896, 18.495, 14.73], [0.194, 14.144, 16.886], [-1.155, 11.533, 16.905], [-2.39, 8.937, 16.877], [-1.724, 16.118, 16.895], [-3.067, 13.501, 16.845], [-4.37, 10.867, 16.895], [-3.64, 18.089, 16.974], [-4.988, 15.465, 16.859], [-6.272, 12.86, 16.93], [-1.414, 13.833, 19.267], [-2.719, 11.222, 19.267], [1.849, 14.485, 19.267], [-3.372, 15.79, 19.267], [-4.677, 13.18, 19.267], [-0.109, 16.443, 19.267], [0.544, 11.875, 19.267], [-6.635, 15.138, 19.267], [-2.067, 18.401, 19.267], [0.218, 14.159, 21.597], [-1.088, 11.548, 21.597], [-2.393, 8.938, 21.597], [-1.74, 16.117, 21.597], [-3.046, 13.506, 21.597], [-4.351, 10.896, 21.597], [-3.698, 18.075, 21.597], [-5.004, 15.464, 21.597], [-6.309, 12.854, 21.597]]}, "structure_relaxed_by_DFT": {"cell_angstrom": [[5.874, 5.874, 0.0], [-5.874, 5.874, 0.0], [0.0, 0.0, 27.097]], "elements": ["Zn", "O", "O", "O", "O", "Ga", "Ga", "Ga", "Ga", "O", "O", "O", "O", "Zn", "Zn", "O", "O", "O", "O", "Ga", "Ga", "Ga", "Ga", "O", "O", "O", "O", "Zn", "Zn", "O", "O", "O", "O", "Ga", "Ga", "Ga", "Ga", "O", "O", "O", "O", "Zn", "Zn", "O", "O", "O", "O", "Ga", "Ga", "Ga", "Ga", "O", "O", "O", "O", "Zn", "Ta", "Ta", "Ta", "Ta", "Ta", "Ta", "Ta", "Ta", "Ta", "Ta", "Ta", "Ta", "Ta", "Ta", "Ta", "Ta", "Ta", "Ta", "Ta", "Ta", "Ta", "Ta", "Ta", "Ta", "Ta", "Ta", "Ta", "Ta", "Ta", "Ta", "Ta", "Ta", "Ta", "Ta", "Ta", "Ta"], "positions_angstrom": [[2.903, 7.26, 5.5], [-0.075, 11.529, 5.812], [0.06, 5.662, 5.837], [0.049, 8.982, 5.816], [-0.064, 3.116, 5.792], [-1.425, 10.181, 5.978], [-1.386, 4.456, 6.042], [1.412, 4.307, 5.982], [1.374, 10.328, 6.044], [2.925, 5.505, 5.52], [-2.939, 5.584, 6.001], [2.936, 3.104, 6.032], [-2.947, 3.091, 5.965], [-0.017, 7.323, 6.826], [-0.024, 1.449, 6.78], [1.624, 4.416, 7.949], [-4.261, 4.379, 7.982], [4.241, 4.427, 7.955], [-1.622, 4.367, 7.987], [-2.932, 8.774, 7.93], [2.927, 8.798, 8.084], [-2.933, 5.865, 7.937], [2.926, 5.813, 8.22], [-1.61, 7.318, 8.068], [4.234, 7.297, 8.084], [-4.289, 7.318, 7.998], [1.628, 7.296, 8.074], [0.0, 10.279, 9.057], [0.0, 4.405, 9.057], [-2.89, 8.712, 9.842], [2.932, 8.587, 10.006], [-3.011, 6.01, 9.93], [2.902, 5.919, 10.141], [1.415, 1.505, 9.968], [1.451, 7.265, 10.141], [-1.489, 7.376, 10.069], [4.372, 7.284, 10.131], [0.09, 8.741, 10.355], [-0.093, 2.735, 10.078], [-0.027, 6.081, 10.158], [-0.062, 0.097, 10.39], [2.8, 4.073, 11.3], [-2.47, 4.397, 10.866], [-1.752, 7.201, 11.988], [-1.453, 1.582, 12.217], [1.634, 2.174, 11.826], [1.366, 7.204, 12.208], [-0.261, 6.181, 12.38], [5.453, 5.785, 12.392], [0.598, 9.022, 12.227], [-0.024, 2.863, 12.215], [1.556, 4.394, 13.303], [2.261, 9.957, 12.377], [-1.894, 10.469, 12.718], [-0.895, 4.459, 12.05], [-3.526, 6.454, 12.677], [-1.432, 13.713, 14.438], [-2.897, 11.167, 14.472], [1.779, 14.426, 14.58], [-3.247, 15.819, 14.33], [-4.748, 13.273, 14.478], [-0.161, 16.332, 14.572], [0.643, 11.85, 14.809], [-6.691, 15.26, 14.454], [-1.928, 18.5, 14.722], [0.191, 14.146, 16.894], [-1.161, 11.561, 16.886], [-2.405, 8.974, 16.874], [-1.739, 16.118, 16.886], [-3.071, 13.528, 16.827], [-4.39, 10.907, 16.891], [-3.643, 18.121, 16.949], [-4.982, 15.5, 16.838], [-6.277, 12.896, 16.916], [-1.424, 13.86, 19.199], [-2.729, 11.25, 19.199], [1.84, 14.513, 19.199], [-3.381, 15.818, 19.199], [-4.687, 13.208, 19.199], [-0.118, 16.471, 19.199], [0.534, 11.902, 19.199], [-6.644, 15.166, 19.199], [-2.076, 18.429, 19.199], [0.208, 14.186, 21.529], [-1.097, 11.576, 21.529], [-2.402, 8.966, 21.529], [-1.75, 16.144, 21.529], [-3.055, 13.534, 21.529], [-4.36, 10.923, 21.529], [-3.708, 18.102, 21.529], [-5.013, 15.492, 21.529], [-6.318, 12.881, 21.529]]}, "notes_on_the_results": {"warnings": ["The ceramic's top, from which the height is taken, is at its highest O, and 0.69 Å above the bare face's. Of the atoms in its outer 1 Å, 5 of 8 O have risen by 0.10 to 1.01 Å, 3 of 4 Ga have risen by 0.16 to 0.32 Å and 3 of 8 O have sunk by 0.15 to 0.77 Å. The rest have kept their heights within 0.1 Å.", "By PET-MAD's energies of known phases, these two would react, by 0.42 eV an atom. This is their contact before any new phase has grown."]}, "run_times": ["search of a film's placings with PET-MAD (92 atoms): 93 s on 16 vCPUs (Intel Xeon).", "r²SCAN+rVV10 relaxation of a slab, 5 runs (36 to 92 atoms): 26 to 1,172 s each on 16 vCPUs (AMD EPYC, Intel Xeon).", "r²SCAN+rVV10 levels of a slab (92 atoms): 42 s on 16 vCPUs (AMD EPYC)."]}